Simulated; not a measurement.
{"series": "Ions by the loss of F from AlFₙ, in the gas", "what_changes": "the number of F ligands, n", "about": "These values are gathered from the members' own records, and the series may have further members that aren't given here. A pair of members is compared in the methods that have both. The methods disagree on it if two put it in opposite orders, each by more than any stated margin, and it's otherwise too close to tell if one is within that margin. Signs are counted likewise. A percentage is null where the mean size is within the margin. Agreement between methods doesn't show that they're right.", "quantities": [{"quantity": "the threshold at 0 K of dissociative attachment, with the electron on what is lost, in eV", "methods_and_checks": ["A threshold is the least energy that an electron has to bring for the parts at rest, with no barrier or resonance calculated, and a negative one means that the step gives out energy. Single points in PySCF, in a triple-zeta basis with diffuse functions (quadruple zeta for CCSD(T)), on ωB97X-D3(BJ) structures, with a shared spin–orbit shift and, unless the value is vertical, zero-point energy. A member may never have been made. Each ion has the lowest form that any start reached. Other isomers weren't searched for, and may lie lower. Thresholds of attachment aren't checked against measurements."], "members": [{"member": "e⁻ + AlF → Al + F⁻", "ωB97M-V": 3.68, "PBE0-D3(BJ)": 3.48, "r²SCAN-D4": 3.54, "B2GP-PLYP-D3(BJ)": 3.54, "CCSD(T)": 3.61}, {"member": "e⁻ + AlF2 → AlF + F⁻", "ωB97M-V": 0.97, "PBE0-D3(BJ)": 1.28, "r²SCAN-D4": 1.51, "B2GP-PLYP-D3(BJ)": 1.2, "CCSD(T)": 1.19}, {"member": "e⁻ + AlF3 → AlF2 + F⁻", "ωB97M-V": 3.31, "PBE0-D3(BJ)": 3.14, "r²SCAN-D4": 3.2, "B2GP-PLYP-D3(BJ)": 3.23, "CCSD(T)": 3.35}], "agreement": {"margin": 0.05, "all methods": {"on_each_member's_sign": {"agree": 3, "disagree": 0}, "on_each_pair's_order": {"agree": 3, "disagree": 0}}, "PBE0-D3(BJ) against ωB97M-V": {"on_each_member's_sign": {"agree": 3, "disagree": 0}, "on_each_pair's_order": {"agree": 3, "disagree": 0}, "mean_difference": -0.02, "mean_absolute_difference_as_percent_of_the_mean_size": 8.5, "mean_absolute_difference_in_changes_between_members_as_percent_of_their_mean_size": 18.8}, "r²SCAN-D4 against ωB97M-V": {"on_each_member's_sign": {"agree": 3, "disagree": 0}, "on_each_pair's_order": {"agree": 3, "disagree": 0}, "mean_difference": 0.0967, "mean_absolute_difference_as_percent_of_the_mean_size": 9.9, "mean_absolute_difference_in_changes_between_members_as_percent_of_their_mean_size": 25.1}, "B2GP-PLYP-D3(BJ) against ωB97M-V": {"on_each_member's_sign": {"agree": 3, "disagree": 0}, "on_each_pair's_order": {"agree": 3, "disagree": 0}, "mean_difference": 0.00333, "mean_absolute_difference_as_percent_of_the_mean_size": 5.7, "mean_absolute_difference_in_changes_between_members_as_percent_of_their_mean_size": 13.7}, "CCSD(T) against ωB97M-V": {"on_each_member's_sign": {"agree": 3, "disagree": 0}, "on_each_pair's_order": {"agree": 3, "disagree": 0}, "mean_difference": 0.0633, "mean_absolute_difference_as_percent_of_the_mean_size": 4.1, "mean_absolute_difference_in_changes_between_members_as_percent_of_their_mean_size": 10.7}}}, {"quantity": "the threshold at 0 K of dissociative ionisation, in eV", "methods_and_checks": ["A threshold is the least energy that an electron has to bring for the parts at rest, with no barrier or resonance calculated, and a negative one means that the step gives out energy. Single points in PySCF, in a triple-zeta basis with diffuse functions (quadruple zeta for CCSD(T)), on ωB97X-D3(BJ) structures, with a shared spin–orbit shift and, unless the value is vertical, zero-point energy. A member may never have been made. Each ion has the lowest form that any start reached. Other isomers weren't searched for, and may lie lower. The check that follows covers only the members that are marked as within it. On 16 measured thresholds of dissociative ionisation (of halomethanes, three hydrides and three carbonyls), ωB97M-V is off by a mean of 0.25 eV (2.1%), which passes the limit of 3% that was set beforehand, as do its trends."], "members": [{"member": "e⁻ + AlF → Al⁺ + F + 2 e⁻", "ωB97M-V": 12.67, "PBE0-D3(BJ)": 12.79, "r²SCAN-D4": 12.98, "B2GP-PLYP-D3(BJ)": 12.77, "CCSD(T)": 12.92}, {"member": "e⁻ + AlF2 → AlF⁺ + F + 2 e⁻", "ωB97M-V": 14.06, "PBE0-D3(BJ)": 14.09, "r²SCAN-D4": 14.21, "B2GP-PLYP-D3(BJ)": 14.12, "CCSD(T)": 14.2}, {"member": "e⁻ + AlF3 → AlF2⁺ + F + 2 e⁻", "ωB97M-V": 15.22, "PBE0-D3(BJ)": 15.16, "r²SCAN-D4": 15.29, "B2GP-PLYP-D3(BJ)": 15.25, "CCSD(T)": 15.32}], "agreement": {"margin": 0.05, "all methods": {"on_each_member's_sign": {"agree": 3, "disagree": 0}, "on_each_pair's_order": {"agree": 3, "disagree": 0}}, "PBE0-D3(BJ) against ωB97M-V": {"on_each_member's_sign": {"agree": 3, "disagree": 0}, "on_each_pair's_order": {"agree": 3, "disagree": 0}, "mean_difference": 0.03, "mean_absolute_difference_as_percent_of_the_mean_size": 0.5, "mean_absolute_difference_in_changes_between_members_as_percent_of_their_mean_size": 7.1}, "r²SCAN-D4 against ωB97M-V": {"on_each_member's_sign": {"agree": 3, "disagree": 0}, "on_each_pair's_order": {"agree": 3, "disagree": 0}, "mean_difference": 0.177, "mean_absolute_difference_as_percent_of_the_mean_size": 1.3, "mean_absolute_difference_in_changes_between_members_as_percent_of_their_mean_size": 9.4}, "B2GP-PLYP-D3(BJ) against ωB97M-V": {"on_each_member's_sign": {"agree": 3, "disagree": 0}, "on_each_pair's_order": {"agree": 3, "disagree": 0}, "mean_difference": 0.0633, "mean_absolute_difference_as_percent_of_the_mean_size": 0.5, "mean_absolute_difference_in_changes_between_members_as_percent_of_their_mean_size": 2.7}, "CCSD(T) against ωB97M-V": {"on_each_member's_sign": {"agree": 3, "disagree": 0}, "on_each_pair's_order": {"agree": 3, "disagree": 0}, "mean_difference": 0.163, "mean_absolute_difference_as_percent_of_the_mean_size": 1.2, "mean_absolute_difference_in_changes_between_members_as_percent_of_their_mean_size": 5.9}}}, {"quantity": "the threshold at 0 K of dissociative attachment, with the electron on what remains, in eV", "methods_and_checks": ["A threshold is the least energy that an electron has to bring for the parts at rest, with no barrier or resonance calculated, and a negative one means that the step gives out energy. Single points in PySCF, in a triple-zeta basis with diffuse functions (quadruple zeta for CCSD(T)), on ωB97X-D3(BJ) structures, with a shared spin–orbit shift and, unless the value is vertical, zero-point energy. A member may never have been made. Each ion has the lowest form that any start reached. Other isomers weren't searched for, and may lie lower. Thresholds of attachment aren't checked against measurements."], "members": [{"member": "e⁻ + AlF → Al⁻ + F", "ωB97M-V": 6.69, "PBE0-D3(BJ)": 6.2, "r²SCAN-D4": 6.24, "B2GP-PLYP-D3(BJ)": 6.59, "CCSD(T)": 6.52}, {"member": "e⁻ + AlF3 → AlF2⁻ + F", "ωB97M-V": 4.56, "PBE0-D3(BJ)": 4.46, "r²SCAN-D4": 4.71, "B2GP-PLYP-D3(BJ)": 4.7, "CCSD(T)": 4.69}], "agreement": {"margin": 0.05, "all methods": {"on_each_member's_sign": {"agree": 2, "disagree": 0}, "on_each_pair's_order": {"agree": 1, "disagree": 0}}, "PBE0-D3(BJ) against ωB97M-V": {"on_each_member's_sign": {"agree": 2, "disagree": 0}, "on_each_pair's_order": {"agree": 1, "disagree": 0}, "mean_difference": -0.295, "mean_absolute_difference_as_percent_of_the_mean_size": 5.2, "mean_absolute_difference_in_changes_between_members_as_percent_of_their_mean_size": 18.3}, "r²SCAN-D4 against ωB97M-V": {"on_each_member's_sign": {"agree": 2, "disagree": 0}, "on_each_pair's_order": {"agree": 1, "disagree": 0}, "mean_difference": -0.15, "mean_absolute_difference_as_percent_of_the_mean_size": 5.3, "mean_absolute_difference_in_changes_between_members_as_percent_of_their_mean_size": 28.2}, "B2GP-PLYP-D3(BJ) against ωB97M-V": {"on_each_member's_sign": {"agree": 2, "disagree": 0}, "on_each_pair's_order": {"agree": 1, "disagree": 0}, "mean_difference": 0.02, "mean_absolute_difference_as_percent_of_the_mean_size": 2.1, "mean_absolute_difference_in_changes_between_members_as_percent_of_their_mean_size": 11.3}, "CCSD(T) against ωB97M-V": {"on_each_member's_sign": {"agree": 2, "disagree": 0}, "on_each_pair's_order": {"agree": 1, "disagree": 0}, "mean_difference": -0.02, "mean_absolute_difference_as_percent_of_the_mean_size": 2.7, "mean_absolute_difference_in_changes_between_members_as_percent_of_their_mean_size": 14.1}}}]}